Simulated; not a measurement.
{"formula": "PuCuIn5", "space_group": "P4/mmm", "property": "magnetic ground state among collinear orders", "method": {"name": "r²SCAN", "program": "dft", "known_error": "On compounds of Ce, Yb and the actinides in our tests, it told rightly whether a magnet has a net moment or is an antiferromagnet in 29 of 41, and gave moments to 30 of 43 that have no magnetic order."}, "notes": ["The moments are spins alone, and a site's is that within a sphere whose radius is about 0.4 of its atom's shortest bond.", "A partly filled 5f shell has several states in r²SCAN, and a calculation can end in one that is up to 0.1 eV per atom above the lowest, with another gap and another ranking of the magnetic orders. In our tests, r²SCAN's volumes for metals with moments on plutonium ran from 6% too small to 10% too large.", "The moments on plutonium are the spins alone, without the orbital moment, which opposes the spin and is usually as large or larger. The real moments on plutonium, and their order, may be quite different, and in many such metals they vanish. With five 5f electrons plutonium's real moment is about 1 μB at most, and with six it is zero, so a larger spin here doesn't mean a larger real moment.", "The fillings of the 5f orbitals in these states weren't compared, so some of the difference between them may not be a coupling of the spins.", "DFT can miss strong correlation in the 5f bands of plutonium, so the real states at the Fermi level may be quite different.", "r²SCAN can give a metal moments that are too large, or that the real one lacks, and can choose the wrong order."], "caution": "Some of these results are doubtful; see the notes after them.", "structure": {"cell": {"a": 4.688, "c": 7.411}, "sites": [["Pu", "1a", 0, 0, 0], ["Cu", "1b", 0, 0, 0.5], ["In", "1c", 0.5, 0.5, 0], ["In", "4i", 0, 0.5, 0.3002]], "relaxed_in": "r²SCAN", "starting_structure": "a calculated one from the Alexandria database"}, "values": {"magnetic_order": "antiferromagnetic", "kind_of_order_is_decided_in_this_method": true, "net_moment_μB_per_formula_unit": 0.0, "site_moments_μB": {"Pu": [5.26, -5.26]}, "with_spin_orbit": {"sizes_of_spin_moments_μB": {"Pu": 5.08}}, "without_it_on_the_same_k_points": {"sizes_of_spin_moments_μB": {"Pu": 5.29}}, "list_of_orders": [{"order": "the ground state's order (spins opposed in all of the Pu–Pu pairs at 4.69 Å and all at 7.46 Å)", "energy_meV_per_magnetic_atom": -120}, {"order": "spins opposed in half of the Pu–Pu pairs at 4.69 Å and all at 7.46 Å", "energy_meV_per_magnetic_atom": -88}, {"order": "spins opposed in all of the Pu–Pu pairs at 4.69 Å and none at 7.46 Å", "energy_meV_per_magnetic_atom": -87}, {"order": "spins opposed in half of the Pu–Pu pairs at 4.69 Å and none at 7.46 Å", "energy_meV_per_magnetic_atom": -75}, {"order": "parallel spins", "energy_meV_per_magnetic_atom": 0}]}, "ground_state": {"method": "r²SCAN", "program": "dft", "energy_above_hull_meV_per_atom": 9}, "notes_on_the_results": {"notes": ["The values with spin–orbit coupling rest on a further run, with no atom moved and the spins started along c. All the others leave it out. A first run with the coupling lost most or all of the spin moments, or their order, so the values with it are from a repeat, which started from larger moments and ended lower in energy. A small change in an actinide's spin doesn't show that the coupling matters little.", "By their coarse meshes of k-points, the list's energies can be several meV off.", "Spins are opposed in all of the Pu–Pu pairs at 4.69 Å and in none at 6.63 Å. The spins form alternating (111) layers, 3.0 Å apart.", "This is the lowest state found from six collinear starts. The list's distances and energies, per Pu, are from rougher runs with fewer k-points, on the structure relaxed from parallel spins. With the two compared states relaxed and with the full k-points, this state lies 89 meV per Pu below parallel spins. The list leaves out further states, from +13.1 up."]}}